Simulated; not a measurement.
{"formula": "PbNi(SeO4)2", "space_group": "R-3", "property": "magnetic ground state among collinear orders", "method": {"name": "r²SCAN+U (U = 2.4 eV on Ni)", "program": "dft", "known_error": "On oxides and halides with a U in our tests, it told rightly whether a magnet has a net moment or is an antiferromagnet in 158 of 184, missed measured ordered moments by 0.3 μB on average, and gave an order to 10 of 11 that really have none. Its competing phases and elements may have used any of our builds. Put on one zero, their energies agreed within 0.13 meV per atom in nine of ten, but about one magnetic run in fifty ended in another state."}, "notes": ["The moments are spins alone, and a site's is that within a sphere whose radius is about 0.4 of its atom's shortest bond.", "The values with spin–orbit coupling rest on a further run, with no atom moved and the spins started along c. All the others leave it out.", "In our tests on oxides of divalent Mn or Ni, the gap in r²SCAN with a U was mostly too narrow, by up to 1.8 eV.", "With spin–orbit coupling a gap in r²SCAN+U is usually too narrow, so it needn't be nearer the real one than the gap without."], "caution": "Some of these results are doubtful; see the notes after them.", "values": {"magnetic_order": "ferromagnetic", "kind_of_order_is_decided_in_this_method": false, "net_moment_μB_per_formula_unit": 2.0, "magnetisation_T": 0.15, "site_moments_μB": {"Ni": 1.73}, "with_spin_orbit": {"sizes_of_spin_moments_μB": {"Ni": 1.73}, "net_spin_moment_μB_per_formula_unit": 2.0}, "without_it_on_the_same_k_points": {"sizes_of_spin_moments_μB": {"Ni": 1.73}, "net_spin_moment_μB_per_formula_unit": 2.0}, "list_of_orders": [{"order": "spins opposed in none of the Ni–Ni pairs at 4.94 Å and all at 7.81 Å", "energy_meV_per_magnetic_atom": -0.1}, {"order": "parallel spins", "energy_meV_per_magnetic_atom": 0}, {"order": "spins opposed in 2/3 of the Ni–Ni pairs at 4.94 Å and 2/3 at 7.81 Å", "energy_meV_per_magnetic_atom": 0.9}, {"order": "spins opposed in 2/3 of the Ni–Ni pairs at 4.94 Å and 1/3 at 7.81 Å", "energy_meV_per_magnetic_atom": 0.9}]}, "structure": {"cell": {"a": 4.939, "c": 21.815}, "sites": [["Pb", "3a", 0, 0, 0], ["Ni", "3b", 0, 0, 0.5], ["Se", "6c", 0, 0, 0.2437], ["O", "6c", 0, 0, 0.3196], ["O", "18f", 0.0095, 0.3482, 0.8897]], "relaxed_in": "r²SCAN+U (U = 2.4 eV on Ni)", "starting_structure": "a calculated one from the Alexandria database"}, "ground_state": {"method": "r²SCAN+U", "program": "dft", "energy_above_hull_meV_per_atom": 37}, "notes_on_the_results": {"notes": ["By their coarse meshes of k-points, the list's energies can be several meV off.", "The magnetic order is undecided, since the lowest states are too close to rank with confidence. One of them has opposed spins and no net moment, and the values are for another.", "No state is clearly lower than this one, of those found from five collinear starts. The list's distances and energies, per Ni, are from rougher runs with fewer k-points, on the structure relaxed from parallel spins. With the full k-points, and relaxed only where that promised a gain, the best other state lies 0.1 meV per Ni lower. That is so slight that parallel spins are shown by convention. The list leaves out the state without moments, which lies at +2813."]}}